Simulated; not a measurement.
{"formula": "BaFeF4", "space_group": "Cmc2_1", "property": "band gap", "method": {"name": "HSE06, without phonons or spin–orbit coupling", "program": "dft", "known_error": "In our tests on 44 magnetic insulators of 3d metals, HSE06 missed the measured gap, mostly an edge of absorption, by 0.7 eV on average, and was usually too wide."}, "notes": ["Whether the gap is direct is judged in the zone of the magnetic cell, which is twice as large as the crystal's primitive cell and folds its bands.", "Excitations within a partly filled d shell can absorb light far below this gap.", "The remaining notes are on the crystal's structure and ground state.", "r²SCAN+U can choose the wrong magnetic order, or give one to a crystal that really has none."], "values": {"band_gap_eV": 4.0, "gap_type": "direct", "least_direct_gap_eV": 4.0, "sizes_of_the_largest_moments_within_atomic_spheres_μB": {"Fe": 3.43}}, "measured": ["Measured: ordered moment 4.2 μB (for Fe).", "Measured: ordered moment 4.1 μB (for Fe, 4.2 K)."], "structure": {"cell": {"a": 4.293, "b": 14.907, "c": 5.719}, "sites": [["Ba", "4a", 0, 0.1509, 0], ["Fe", "4a", 0, 0.4124, 0.035], ["F", "4a", 0, 0.0826, 0.5392], ["F", "4a", 0, 0.302, 0.2385], ["F", "4a", 0, 0.3248, 0.7627], ["F", "4a", 0, 0.4677, 0.3867]], "relaxed_in": "r²SCAN+U (U = 2.5 eV on Fe)", "starting_structure": "a measured one from the Crystallography Open Database"}, "ground_state": {"method": "r²SCAN+U", "program": "dft", "energy_above_hull_meV_per_atom": 0, "band_gap_eV": 3.35, "magnetic_order": "antiferromagnetic"}, "run_times": {"this_property": ["HSE06 single point with band energies (24 atoms, 18 k-points, bands at 1 k-point, spin-polarised): 8.7 min on 16 vCPUs (AMD EPYC)."]}}